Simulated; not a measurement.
{"formula": "AlF3", "space_group": "P4/nmm", "property": "point defect", "of": {"defect": "interstitial Li"}, "method": {"name": "HSE06 supercell at one k-point, with the atoms held where r²SCAN left them after a search in PBEsol, and corrected for its size", "program": "VASP 6.6.1, with our DFT code for the band gap and the permittivities, and pydefect 0.10.1 for the correction", "known_error": "This sort of defect wasn't checked systematically, but donors' levels deeper than 0.1 eV were 0.3 eV from measured ones on average, and anion vacancies' 0.5 eV."}, "notes": ["Charges from +1 to −1 were calculated, in a supercell of 128 atoms whose images lie 12.5 Å apart. There, at one mean-value k-point, away from Γ, VASP relaxed eight defect structures with PBEsol, and then, with r²SCAN, the best at each charge that the defect held. A relaxation stops, often at its first step in the second functional, once it is predicted to gain under 4 meV more in the first or 8 meV in the second, and that gain is counted. One that runs out of steps may have up to 50 meV left. The size correction (after Kumagai and Oba) uses a static permittivity of 4.4 to 4.8 by axis.", "Only its likeliest places were calculated, so a lower one may have been missed. Only the nearest neighbours are listed, so longer bonds may be left out.", "The remaining notes are on the crystal's structure and ground state.", "A real form can lie above another if it is made at high pressure or temperature. DFT can also misrank two forms, as r²SCAN puts rutile above anatase, and hcp Co above bcc.", "The gap of a halide in r²SCAN is typically 25 to 35% too narrow, by our tests."], "caution": "Some of these results are doubtful; see the notes after them.", "values": {"host_band_gap_eV": 10.03, "stable_charges": [1, 0], "further_charges_may_be_stable": true, "transition_levels": [{"charges": "+1/0", "above_valence_band_eV": null, "below_conduction_band_eV": null}]}, "structure": {"origin_choice": 2, "cell": {"a": 10.2, "c": 7.188}, "sites": [["Al", "2c", 0.25, 0.25, 0.0907], ["Al", "2c", 0.25, 0.25, 0.5876], ["Al", "4d", 0, 0, 0], ["Al", "8i", 0.25, 0.5864, 0.6715], ["F", "2c", 0.25, 0.25, 0.3378], ["F", "2c", 0.25, 0.25, 0.8412], ["F", "4f", 0.75, 0.25, 0.2448], ["F", "8h", 0.1267, 0.8733, 0.5], ["F", "8i", 0.25, 0.0764, 0.5887], ["F", "8j", 0.1212, 0.1212, 0.0909], ["F", "16k", 0.0516, 0.6225, 0.1629]], "relaxed_in": "r²SCAN", "starting_structure": "a measured one from the Crystallography Open Database"}, "ground_state": {"method": "r²SCAN", "program": "our DFT code", "energy_above_hull_meV_per_atom": 23, "magnetic_order": "none"}, "notes_on_the_results": {"notes": ["VASP then ran HSE06 on two of the defect's structures and on the perfect cell, with the atoms held. Those are the states that were stable in r²SCAN or might become so, and the hybrid hasn't tested any other charge. The valence-band top is the perfect cell's highest level, moved by r²SCAN's step from its k-point to the true top, and the gap of 10.0 eV is HSE06's by our DFT code.", "As the Fermi level rises through the gap, the defect's charge goes from +1 to 0. (+1/0) isn't settled: at a charge of 0, the study in r²SCAN, with self-interaction taken out, traps its electron, and the hybrid binds it less than that study does, and by under 0.6 eV if at all, on a structure from that study. It isn't known whether the defect can turn negative.", "Counting from the valence-band top, the study from r²SCAN's energies, in the same gap, has (+1/0) at 8.30 eV. That study's energy at a charge of 0 isn't plain r²SCAN's, whose self-interaction tends to spread a carrier. The trapped electron's energy is taken from its orbital, as calculated in the same structure without that carrier. Not all of that study's levels are settled.", "At a charge of +1, it has 7 F at 2.02 to 2.44 Å.", "With self-interaction taken out, the study in r²SCAN traps an electron 1.73 eV from the conduction-band bottom, at a charge of 0. Methods can differ by half an eV or more on such a carrier, even on one structure.", "These further numbers aren't settled. A state at a charge of 0 isn't counted, since a carrier is bound less than in r²SCAN with its self-interaction taken out. If it is counted, then by HSE06's own states, at +1 and 0, (+1/0) lies 0.39 eV below the conduction-band bottom.", "No starting structure put a second electron into the first one's distortion, so a state with two may lie lower than any here, which would deepen its level or add one.", "HSE06 often makes so wide a gap too narrow, by a few tenths of an eV or, in the widest, by over 2 eV, so levels may lie further from one edge or both than is given, and one just inside the true gap may be missed.", "The remaining notes are on the crystal's structure and ground state.", "The crystal lies 23 meV per atom above another structure of this formula, a measured one (COD 1000467) in space group R-3c."]}, "run_times": {"this_property": ["Our DFT code, r²SCAN single point (64 atoms, 16 k-points): 34 s on 4 vCPUs (AMD EPYC).", "Our DFT code, HSE06 single point (64 atoms, 8 k-points): 1.8 min on 32 vCPUs (AMD EPYC).", "Our DFT code, r²SCAN single point with band energies (64 atoms, 36 k-points, bands at 4 k-points): 17 s on 16 vCPUs (AMD EPYC).", "Our DFT code, r²SCAN DFPT Γ-point phonons, permittivity and Born charges with their ground state (64 atoms, 16 k-points, further k-points of its own for the field's response): 3.8 min on 16 vCPUs (AMD EPYC).", "pydefect, finite-size charge corrections, 16 runs: 2 to 3 s each on 4 vCPUs (AMD EPYC), summing to 34 s.", "Its runs, timed or not, include those on the perfect crystal, and the semilocal search for the defect's structures."]}}